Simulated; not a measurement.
{"formula": "Al2GeS", "space_group": "I-42d", "property": "vacancy", "of": {"defect": "Ge vacancy", "charge": 0}, "method": {"name": "r²SCAN supercell, relaxed in a fixed cell", "program": "dft", "known_error": "In 25 pure metals the vacancy's energy was 0.3 eV from the measured one on average and up to 1.1 eV off, and five vacancies other than O's in compounds with a gap were 0.2 to 1.1 eV too low; no alloy or metallic compound was checked, and of magnetic compounds only two oxides, whose O vacancies were 0.3 and 0.9 eV too high."}, "notes": ["It is in a supercell of 64 atoms that repeats every 11.1 Å.", "Only the neutral defect was calculated, though in a crystal with a gap a charged one may cost less.", "The remaining notes are on the crystal's structure and ground state.", "The gap in r²SCAN is typically 20 to 30% too narrow, by our tests."], "caution": "Some of these results are doubtful; see the notes after them.", "structure": {"cell": {"a": 5.563, "c": 11.317}, "sites": [["Al", "8d", 0.2485, 0.25, 0.125], ["Ge", "4a", 0, 0, 0], ["S", "4b", 0, 0, 0.5]], "relaxed_in": "r²SCAN", "starting_structure": "a calculated one from the Alexandria database"}, "values": {"formation_energy_with_its_atom_put_in_its_element_eV": 2.44, "element_as": "Ge (space group Fd-3m)", "change_of_net_moment_muB": 0.0}, "ground_state": {"method": "r²SCAN", "program": "dft", "energy_above_hull_meV_per_atom": 41, "magnetic_order": "none"}, "notes_on_the_results": {"notes": ["With no atom moved, it would take 4.53 eV in a run without spin, and perhaps far less with spin.", "Relaxing moves the nearest atoms: 4 Al by 0.13 to 0.24 Å inwards. That counts only the distance from the site, and the whole move is up to 1.14 Å. The distances that shorten by 0.4 Å or more, to under 3.6 Å, are 2 Al–Al from 3.96 to 2.68 Å and 4 Al–Al from 3.95 to 3.27 Å.", "The crystal's gap in r²SCAN is 1.49 eV, and the vacancy leaves no level deep in it, and no free electrons or holes. Its empty levels lie down to about 0.2 eV under the conduction band, and its filled levels lie in the valence band or near it, so any electrons that it frees lie that low, which doesn't rule out a deep donor.", "A learned potential (PET-OMat) gave DFT its first guess. It also pushed the atoms around this vacancy to look for other minima, and the lowest that it reached in that way led DFT to the form that counts. Such a search can miss a still lower one. Also relaxed: the same site from its first guess, 0.81 eV higher (its largest move is Al's 0.44 Å, its shortest new contact is Al–Al at 3.23 Å and its highest filled level lies about 0.3 eV above the valence band).", "The crystal lies above a mixture that has elemental Ge, so Ge's chemical potential in it may be above the element's, which would raise the energy by as much."]}, "run_times": {"this_property": ["The learned potential PET-OMat, relaxations of a supercell with a vacancy (63 atoms, 1 defect position): 37 s on 16 vCPUs (AMD EPYC).", "r²SCAN relaxation in a fixed cell, 6 runs (9 k-points): from 17 s (63 atoms, 7 steps) to 60 s (63 atoms, spin-polarised, 6 steps) on 16 vCPUs (Intel Xeon), summing to 3.8 min.", "r²SCAN single point, 12 runs (63 atoms): from 26 s (9 k-points) to 79 s (9 k-points, spin-polarised) on 16 vCPUs, summing to 10 min.", "r²SCAN single point, 2 runs (8 atoms): 6 s (72 k-points) and 8 s (128 k-points) on 4 vCPUs (AMD EPYC).", "Together these used 3.9 vCPU-hours.", "Its runs, timed or not, include those on the perfect crystal, but not any shared ones behind its element's energy."]}}